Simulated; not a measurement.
{"formula": "ScZr5In3", "space_group": "P6_3/mcm", "property": "orbital make-up of the electronic states", "method": {"name": "r²SCAN, with Löwdin's projections of the states", "program": "our DFT code", "known_error": "In our tests on 61 crystals, our DFT code and VASP agreed within 0.05 eV on a centre and 1 point on a share nine times in ten, but another choice of orbitals often changes a share by 10 to 60% of itself, and typically moves a centre by 0.1 eV, or by 0.3 for an early metal's d and 0.7 for a metal's p."}, "notes": ["Our DFT code projects the states on free atoms' orbitals, made orthogonal by Löwdin's method, and our own script averages over energy, so counts and shares are approximate.", "A shell's centre is the mean energy of the middle 80% of its filled states, over all its element's atoms, and its marks are the means around their 10% and 90% points. Its count includes its share of the bonds, so a formally empty shell has one too.", "Energies are from the Fermi level, and states are counted down to −17 eV. A shell may have gaps between its marks, so its centre is a mean and needn't be a level. Weight in a distant band can pull a mark far out, and the centre too.", "Densities of states are of both spins, and are converged to about 5%, except beside narrow peaks and in dips. Those at the Fermi level are averaged over about 0.1 eV, so beside a steep edge they take in its tail.", "The rest of the states lies in shells that aren't named, such as most elements' outer s, or in no orbital, as between the atoms. Most metals' empty p shells aren't projected on, so their neighbours' counts and shares take in part of that weight.", "The d shell of Sc is wide enough to take in part of the neighbours' states, so its weight in the filled states and at the Fermi level can be too high.", "These states are calculated without spin–orbit coupling, which would split In 5p.", "The remaining notes are on the crystal's structure and ground state.", "r²SCAN can give a metal moments that are too large, or that the real one lacks, and can choose the wrong order."], "values": {"filled_shells": {"Sc 3d": {"electrons_per_atom": 1.8, "centre_eV": -1.21, "lower_mark_eV": -3.8, "upper_mark_eV": -0.2}, "Zr 4d": {"electrons_per_atom": 3.1, "centre_eV": -1.31, "lower_mark_eV": -4.0, "upper_mark_eV": -0.2}, "In 5s": {"electrons_per_atom": 1.1, "centre_eV": -5.97, "lower_mark_eV": -7.0, "upper_mark_eV": -4.0}, "In 5p": {"electrons_per_atom": 2.5, "centre_eV": -2.05, "lower_mark_eV": -3.9, "upper_mark_eV": -0.8}}, "states_at_the_fermi_level_per_eV_per_atom": 0.82, "mean_states_per_eV_per_atom_in_ranges_from_the_fermi_level": {"−1.5 to 0 eV": 1.05, "−0.3 to 0 eV": 1.0, "0 to 0.3 eV": 0.64, "0 to 1.5 eV": 0.77}, "shares_at_the_fermi_level_percent": {"Zr 4d": 78, "Sc 3d": 8, "In 5p": 7, "In 5s": 1, "the rest": 6}, "states_at_the_fermi_level_per_eV_per_atom_of_its_element": {"Sc 3d": 0.61, "Zr 4d": 1.15, "In 5s": 0.02, "In 5p": 0.18}}, "structure": {"cell": {"a": 8.773, "c": 6.075}, "sites": [["Sc", "2b", 0, 0, 0], ["Zr", "4d", "1/3", "2/3", 0], ["Zr", "6g", 0.337, 0, 0.25], ["In", "6g", 0.6689, 0, 0.25]], "relaxed_in": "r²SCAN", "starting_structure": "a calculated one from the Alexandria database"}, "ground_state": {"method": "r²SCAN", "program": "our DFT code", "energy_above_hull_meV_per_atom": 25, "magnetic_order": "ferromagnetic"}, "notes_on_the_results": {"notes": ["Within 1.5 eV of the Fermi level the density of states, per eV and atom and averaged over about 0.1 eV, is highest (1.56) at −1.30 eV. It stays above half of that from −1.98 to −1.07 eV, which reaches beyond those 1.5 eV. Within 1.5 eV of the Fermi level it is lowest (0.47) at +0.30 eV."]}, "run_times": {"this_property": ["Our DFT code, r²SCAN single point with density of states (18 atoms, 150 k-points, 891-point k-mesh for the density of states, spin-polarised): 79 s on 16 vCPUs (AMD EPYC)."]}}